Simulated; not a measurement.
{"formula": "Ca2P2O7", "space_group": "P2_1/c", "property": "refractive index and optical absorption", "method": {"name": "r²SCAN by independent particles, moved to HSE06's gap, without excitons, local fields, phonons or spin–orbit coupling", "program": "dft", "known_error": "In our tests on 54 crystals with direct gaps over 1.2 eV, it missed the refractive index measured below the gap by 3% on average, while Abbe numbers were about a quarter too high, and absorption near the edge was often only half the measured."}, "notes": ["The onsets share the error of HSE06's gap. In our tests on 19 crystals other than halides to which it gave over 6 eV, HSE06 missed the measured gap, mostly an edge of absorption, by 0.65 eV on average, and was usually too narrow.", "The remaining notes are on the crystal's structure and ground state.", "A real form can lie above another if it is made at high pressure or temperature. DFT can also misrank two forms, as r²SCAN puts rutile above anatase, and hcp Co above bcc.", "The gap in r²SCAN is typically 20 to 30% too narrow, by our tests."], "caution": "The crystal's structure or ground state is in some doubt; see the notes after the results.", "values": {"refractive_index_at_long_wavelengths": 1.61, "electronic_permittivity": 2.61, "refractive_index_at_589_nm": 1.63, "birefringence_at_long_wavelengths": 0.006, "birefringence_at_589_nm": 0.006, "abbe_number": 77, "onset_of_direct_absorption_at_1_per_μm_eV": 8.24, "onset_above_band_gap_eV": 0.8, "onset_of_direct_absorption_at_10_per_μm_eV": 8.93, "direct_absorption_at_589_nm_per_μm": 0, "efficiency_of_an_ideal_solar_cell_0.5_μm_thick_by_direct_absorption_percent": 0.0}, "measured": ["Measured: refractive index 1.605 (α, single crystal, at 589 nm, greatest principal value).", "Measured: refractive index 1.584 (α, at 589 nm, least principal value).", "Measured: refractive index 1.599 (α, at 589 nm, middle principal value)."], "structure": {"cell": {"a": 5.332, "b": 8.487, "c": 13.751, "beta": 112.95}, "sites": [["Ca", "4e", 0.0204, 0.1859, 0.2643], ["Ca", "4e", 0.3514, 0.1123, 0.5904], ["P", "4e", 0.2996, 0.7353, 0.027], ["P", "4e", 0.4062, 0.5119, 0.6807], ["O", "4e", 0.0746, 0.6579, 0.0522], ["O", "4e", 0.2471, 0.7411, 0.911], ["O", "4e", 0.2503, 0.5994, 0.7358], ["O", "4e", 0.2874, 0.0313, 0.7571], ["O", "4e", 0.3104, 0.1567, 0.163], ["O", "4e", 0.3336, 0.5855, 0.5653], ["O", "4e", 0.432, 0.1456, 0.4153]], "relaxed_in": "r²SCAN", "starting_structure": "a calculated one from the Materials Project"}, "ground_state": {"method": "r²SCAN", "program": "dft", "energy_above_hull_meV_per_atom": 6, "magnetic_order": "none"}, "notes_on_the_results": {"notes": ["Every transition is moved up by 1.13 eV, which makes the least direct gap 7.45 eV, as in HSE06. That is also its band gap, to within 0.02 eV.", "The transition across r²SCAN's least direct gap, at Γ, is forbidden or nearly so: its Kane energy 2|p|²/m is under 0.01 eV. The first transition at that point whose mean Kane energy is 1 eV or more lies 1.37 eV higher.", "Direct absorption that is under 1 per μm, but can still matter in a thick piece, begins at the least direct gap of 7.45 eV.", "Some polarisation reaches 1 per μm at 7.94 eV, and at 8.41 eV all of them do, a spread of 0.47 eV. The first polarisation lies at 6° from a and the last perpendicular to the ab plane, 83° apart.", "Up to 14 eV, the mean ε₂, smoothed, has a peak of 3.9 at 10.4 eV.", "The remaining notes are on the crystal's structure and ground state.", "The crystal lies 6 meV per atom above another structure of this formula, in space group P4_1."]}, "run_times": {"this_property": ["HSE06 single point with band energies (44 atoms, 18 k-points, bands at 1 k-point): 57 s on 32 vCPUs (AMD EPYC).", "r²SCAN single point with independent-particle optics, 2 runs (44 atoms, 36 k-points): 24 s (1 k-point for the optics, 127 empty bands) and 9.7 min (174 empty bands) on 16 vCPUs (AMD EPYC).", "Together these used 3.2 vCPU-hours."]}}